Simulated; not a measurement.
{"formula": "V4AuC2S", "space_group": "P-6m2", "property": "optical response and colour of a metal", "method": {"name": "r²SCAN", "program": "dft", "known_error": "In our tests on 21 metals, its reflectance near 633 nm missed the measured one by 4 percentage points in the median, but by 19 to 28 in copper, TiN and AuAl₂, and in an earlier test by 38 in VN."}, "notes": ["The spectrum is that of independent particles, without local fields or spin–orbit coupling. The free electrons' damping isn't calculated, but taken as 0.1 eV. The transitions between bands are smeared by 0.1 eV, and their lifetimes, which would smooth peaks and dips, are left out.", "A reflectance is a flat surface's at normal incidence, and the colour is that of its mirror reflection in daylight. They and ε are means over polarisations. The film is free-standing and has that mean ε, and the sunlight is AM1.5G. The sphere is far smaller than the wavelength, and a value for a range is a mean over photon energy.", "The lowest plasmon is taken as the first energy at which ε₁ rises through zero with an ε₂ under 2, or under 5 if that zero is sharp. The strongest peak of energy loss can lie far higher. Over 8 eV ε₁ often grazes zero, so the plasmon can be many eV wide, and another zero could have counted. Its energy hasn't been tested against measurement."], "values": {"unscreened_plasma_energy_of_free_electrons_eV": 3.36, "least_unscreened_plasma_energy_over_polarisations_eV": 2.63, "polarisation_of_plasmon_and_onset": "across c", "lowest_plasmon_eV": 10.53, "interband_onset_eV": null, "reflectance_percent": {"450 nm": 54, "550 nm": 57, "633 nm": 59, "650 nm": 58}, "permittivity_at_633_nm": {"ε1": -1.6, "ε2": 25}, "interband_ε2": {"0.5 eV": 117, "0.75 eV": 53, "1 eV": 54, "1.25 eV": 36, "1.5 eV": 25, "2 eV": 24, "3 eV": 9.5, "5 eV": 12}, "plasmonic_quality_−ε1/ε2_at_633_nm": 0.07, "colour_CIELAB": {"L*": 81, "a*": -1, "b*": 4, "C*": 5}, "sunlight_absorbed_by_an_opaque_piece_percent": 39, "daylight_through_a_10_nm_film_percent": 21, "width_of_hyperbolic_range_eV": 0.0, "absorption_of_a_small_sphere_in_water_um2_per_um3": {"400 to 700 nm": 18, "700 to 1350 nm": 4.7}, "mean_interband_ε2_from_800_to_2500_nm": 51}, "structure": {"cell": {"a": 3.043, "c": 11.78}, "sites": [["V", "2g", 0, 0, 0.3611], ["V", "2h", "1/3", "2/3", 0.1862], ["Au", "1a", 0, 0, 0], ["C", "2i", "2/3", "1/3", 0.2678], ["S", "1d", "1/3", "2/3", 0.5]], "relaxed_in": "r²SCAN", "starting_structure": "a calculated one from the Open Quantum Materials Database"}, "ground_state": {"method": "r²SCAN", "program": "dft", "energy_above_hull_meV_per_atom": 87, "magnetic_order": "none"}, "notes_on_the_results": {"notes": ["The free electrons' plasma energy is 3.36 eV (3.7 across c and 2.6 along c). The plasmon is given for light polarised across c, where the crystal conducts best. That polarisation's ε₁ first rises through zero at 0.71 eV, but with an ε₂ of 53 that is too damped to count as a plasmon. The lowest zero that is sharp, or has little loss, is the plasmon at 10.53 eV.", "Up to 8 eV, the mean ε₂ of the transitions between bands has a local peak of 15 at 5.6 eV. For light polarised across c, the ε₂ of the transitions between bands is already over 1 at 0.3 eV, the lowest energy that is looked at, so no onset is given. A clear window, in which it stays under 1 just above the plasmon, is looked for only where the plasmon lies under 5 eV.", "At 633 nm, by axis, ε is 0.79 + 28i across c and −6.5 + 18i along c.", "Between 0.5 and 5 eV, a small sphere of it in water absorbs with its most prominent peak at 3.12 eV, where its cross-section for each volume is 34 μm² per μm³ and ε is 0.21 + 7.8i for the polarisation that absorbs most. By 5 eV that cross-section has risen further, to 40. The sphere's plasmon needs ε₁ near −3.5 and a small ε₂.", "From 5.00 eV to 5.61 eV, ε₁ is negative for one polarisation and positive for another, and that is the widest of several such stretches. But to count as hyperbolic it has to be larger in size than ε₂ in both, and no such range is 0.05 eV wide. Within that stretch it comes nearest at 5.56 eV, where ε is −1.7 + 14i across c and 2.0 + 16i along c."]}, "run_times": {"this_property": ["r²SCAN single point with independent-particle optics (8 atoms, 784 k-points, 97 bands, k·p interpolation between the k-points): 79 s on 4 vCPUs (AMD EPYC)."]}}